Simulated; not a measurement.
{"guest": "Sc", "face": "CoSi₂(111)", "about": "Sc in place of Si, from the face inwards. That bears on whether it gathers at the face of a growing film of CoSi2, or is buried in it. The face was cut from the crystal with a = 5.35 Å, with Si outermost. ", "method": "Plane-wave PAW DFT in VASP 6.6.1, with its usual datasets at 450 eV. rev-vdW-DF2 made the structures, from the proposals of the learned potential PET-MAD. RPBE, BEEF-vdW and r²SCAN+rVV10 are single points on those, with all lengths scaled to each one's own lattice. The face is an ideal one, in a small cell with no other defect, and energies are electronic unless they say otherwise. The slab is Co16Si32, 10.7 Å thick with its lowest 12 atoms held, in a cell of 0.50 nm² by 24.3 Å. Its k-mesh is 3×3 for structures and 5×5 for energies, which are extrapolated from a Gaussian smearing of 0.2 eV, and have a dipole correction. The slab's runs have no spin, and each state was tested for a magnet from one start in rev-vdW-DF2. Against rev-vdW-DF2's, lengths are +0.7% in RPBE, +0.2% in BEEF-vdW, -0.7% in r²SCAN+rVV10. The guest is counted from solid Sc, and the atom that it replaces from solid Si, which needn't be in equilibrium with this compound.", "search": "One Si atom was replaced in each of 4 of its planes. At each site, PET-MAD relaxed 32 starts up to 1.5 Å off the site, and DFT the lowest one or two that stayed within 2.4 Å of it and left the other atoms on theirs. Any structure in which whole planes of the film had slid was set aside, even if lower, since these values are for the unfaulted film. The guest may be lower between the atoms, on top of the face, or where a neighbour has filled the site, none of which is sought here, and nor is any barrier.", "known_errors": ["Our check against measurements, mostly quoted ones, had only lone atoms in pure metals, with no halogen and only two on a lattice site. It added the interstitials' zero-point energies. For the deepest H's energy against the enthalpy of solution in the bulk, in 14 cases (H), rev-vdW-DF2 was off by a mean 0.11 eV (24% of their mean size), and by 21% in the changes between them, which met our mark. The first figure is 42% in RPBE, 52% in BEEF-vdW and 23% in r²SCAN+rVV10. For the face's state against the deepest, beside the enthalpy of segregation, in 15 cases (C, S, Si and H), rev-vdW-DF2 was off by a mean 0.29 eV (23% of their mean size), and by 56% in the changes between them, which missed our mark. The first figure is 25% in RPBE, 25% in BEEF-vdW and 30% in r²SCAN+rVV10. Those on a lattice site were off by 0.70 eV (50%) and 0.75 eV (79%), against measurements that we had marked beforehand as weak.", "In random samples, the differences between a case's states and tops moved by a mean 0.01 eV (1% of their mean size) and at most 0.10 eV, in 174 cases, with two more k-points each way in rev-vdW-DF2. Lone atoms' formation energies then moved by a mean 0.01 eV (1% of their mean size) and at most 0.14 eV, in 171 cases. The Bader charges' grid wasn't tested.", "Our DFT code, a second code with its own datasets, differed on the energies between states and tops by a mean 0.02 eV (1% of their mean size) and at most 0.14 eV, in 122 cases, and in r²SCAN+rVV10 by a mean 0.02 eV (1% of their mean size) and at most 0.15 eV, in 122 cases. It didn't repeat the formation energies.", "On lattice sites, a larger slab moved those differences in rev-vdW-DF2 by a mean 0.11 eV (13% of their mean size) and at most 0.53 eV, in 18 cases, and the formation energies by a mean 0.09 eV (5% of their mean size) and at most 0.59 eV, in 20 cases.", "Between the atoms, a larger slab moved those differences in rev-vdW-DF2 by a mean 0.08 eV (4% of their mean size) and at most 0.37 eV, in 9 cases, and the formation energies by a mean 0.05 eV (4% of their mean size) and at most 0.20 eV, in 9 cases.", "With three times the starts, on the same potential, 1 of 119 states and 1 of 15 tops were new or over 0.05 eV lower."], "sites": [{"site_under_the_outermost_atoms_Å": 0.0, "the_guest_lies": "in the site", "formation_energy_eV": {"rev-vdW-DF2": -0.47, "RPBE": -0.36, "BEEF-vdW": -0.45, "r²SCAN+rVV10": -0.46, "range": "0.11 eV, 25% of their mean size", "signs": "agree"}, "energy_over_that_at_6.1_Å_eV": {"rev-vdW-DF2": -0.74, "RPBE": -0.78, "BEEF-vdW": -0.8, "r²SCAN+rVV10": -1.1, "range": "0.36 eV, 42% of their mean size", "signs": "agree"}, "in_rev-vdW-DF2": {"move_off_the_site_Å": 0.43, "height_over_the_clean_face's_outermost_atoms_Å": 0.43, "nearest_neighbours_Å": {"Co": [2.5, 2.5, 2.5], "Si": [2.86, 2.86, 2.86]}, "bader_charge_e": 1.33, "largest_move_of_a_film_atom_Å": 0.05, "it_and_its_neighbours_Å": "Sc 0.00 0.00 0.43; Co 0.00 -2.22 -0.70; Co 1.93 1.11 -0.70; Co -1.93 1.11 -0.70; Si 0.00 2.16 -1.45; Si -1.87 -1.08 -1.45; Si 1.87 -1.08 -1.45"}}, {"site_under_the_outermost_atoms_Å": 1.5, "the_guest_lies": "in the site", "formation_energy_eV": {"rev-vdW-DF2": 0.2, "RPBE": 0.43, "BEEF-vdW": 0.3, "r²SCAN+rVV10": 0.53, "range": "0.33 eV, 90% of their mean size", "signs": "agree"}, "energy_over_that_at_6.1_Å_eV": {"rev-vdW-DF2": -0.08, "RPBE": 0.01, "BEEF-vdW": -0.05, "r²SCAN+rVV10": -0.11, "range": "0.12 eV, of values near zero", "signs": "too near zero to tell"}, "in_rev-vdW-DF2": {"move_off_the_site_Å": 0.22, "height_over_the_clean_face's_outermost_atoms_Å": -1.24, "nearest_neighbours_Å": {"Co": [2.43, 2.43, 2.43, 2.55], "Si": [2.65, 2.65, 2.65, 2.8, 2.8, 2.8]}, "bader_charge_e": 1.31, "largest_move_of_a_film_atom_Å": 0.39, "it_and_its_neighbours_Å": "Sc 0.00 0.00 -1.24; Co 0.00 2.34 -0.56; Co -2.02 -1.17 -0.56; Co 2.02 -1.17 -0.56; Co 0.00 0.00 -3.79; Si 0.00 -2.30 0.08; Si 1.99 1.15 0.08; Si -1.99 1.15 0.08; Si -1.91 -1.10 -2.97; Si 1.91 -1.10 -2.97; Si 0.00 2.20 -2.97"}}, {"site_under_the_outermost_atoms_Å": 4.5, "the_guest_lies": "in the site", "formation_energy_eV": {"rev-vdW-DF2": 0.29, "RPBE": 0.45, "BEEF-vdW": 0.36, "r²SCAN+rVV10": 0.67, "range": "0.38 eV, 86% of their mean size", "signs": "agree"}, "energy_over_that_at_6.1_Å_eV": {"rev-vdW-DF2": 0.01, "RPBE": 0.03, "BEEF-vdW": 0.01, "r²SCAN+rVV10": 0.03, "range": "0.02 eV, of values near zero", "signs": "too near zero to tell"}, "in_rev-vdW-DF2": {"move_off_the_site_Å": 0.13, "height_over_the_clean_face's_outermost_atoms_Å": -4.41, "nearest_neighbours_Å": {"Co": [2.44, 2.44, 2.44, 2.47], "Si": [2.74, 2.74, 2.74, 2.76, 2.76, 2.76]}, "bader_charge_e": 1.32, "largest_move_of_a_film_atom_Å": 0.31, "it_and_its_neighbours_Å": "Sc 0.00 0.00 -4.41; Co 0.00 2.32 -3.64; Co 2.01 -1.16 -3.64; Co -2.01 -1.16 -3.64; Co 0.00 0.00 -6.89; Si 1.94 1.12 -2.83; Si 0.00 -2.24 -2.83; Si -1.94 1.12 -2.83; Si -1.91 -1.10 -6.06; Si 1.91 -1.10 -6.06; Si 0.00 2.21 -6.06"}}, {"site_under_the_outermost_atoms_Å": 6.1, "the_guest_lies": "in the site", "formation_energy_eV": {"rev-vdW-DF2": 0.27, "RPBE": 0.42, "BEEF-vdW": 0.35, "r²SCAN+rVV10": 0.64, "range": "0.37 eV, 88% of their mean size", "signs": "agree"}, "in_rev-vdW-DF2": {"move_off_the_site_Å": 0.04, "height_over_the_clean_face's_outermost_atoms_Å": -6.05, "nearest_neighbours_Å": {"Co": [2.42, 2.42, 2.42, 2.47], "Si": [2.75, 2.75, 2.75, 2.75, 2.75, 2.75]}, "bader_charge_e": 1.32, "largest_move_of_a_film_atom_Å": 0.2, "it_and_its_neighbours_Å": "Sc 0.00 0.00 -6.05; Co -1.99 1.15 -6.83; Co 1.99 1.15 -6.83; Co 0.00 -2.30 -6.83; Co 0.00 0.00 -3.58; Si 0.00 2.23 -7.66; Si -1.93 -1.12 -7.66; Si 1.93 -1.12 -7.66; Si 0.00 -2.21 -4.41; Si 1.91 1.10 -4.41; Si -1.91 1.10 -4.41"}}], "run_times": ["rev-vdW-DF2 single points on a crystal at several volumes in VASP, 3 runs (2 to 3 atoms): 390 to 442 s each on 16 vCPUs (AMD EPYC).", "RPBE single points on a crystal at several volumes in VASP, 3 runs (2 to 3 atoms): 23 to 56 s each on 16 vCPUs (AMD EPYC).", "BEEF-vdW single points on a crystal at several volumes in VASP, 3 runs (2 to 3 atoms): 395 to 589 s each on 16 vCPUs (AMD EPYC).", "r²SCAN+rVV10 single points on a crystal at several volumes in VASP, 3 runs (2 to 3 atoms): 148 to 367 s each on 16 vCPUs (AMD EPYC).", "a search with the learned potential PET-MAD, 5 runs (48 atoms): 42 to 63 s each on 16 vCPUs (AMD EPYC, Intel Xeon).", "rev-vdW-DF2 relaxation of a slab in VASP, with the learned potential PET-MAD choosing the steps, 7 runs (48 atoms): 300 to 967 s each on 16 vCPUs (AMD EPYC, Intel Xeon).", "rev-vdW-DF2 single point on a slab in VASP, with Bader's charges by critic2, 5 runs (48 atoms): 322 to 617 s each on 16 vCPUs (AMD EPYC, Intel Xeon).", "RPBE, BEEF-vdW and r²SCAN+rVV10 single points on a slab in VASP, 5 runs (48 atoms): 1,640 to 3,039 s each on 16 vCPUs (AMD EPYC, Intel Xeon).", "rev-vdW-DF2 test for spin in VASP, 5 runs (48 atoms): 397 to 741 s each on 16 vCPUs (AMD EPYC, Intel Xeon)."]}